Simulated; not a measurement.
{"formula": "C30H18O6", "space_group": "P-1", "property": "refractive index and optical absorption", "method": {"name": "r²SCAN+rVV10 by independent particles, moved to HSE06's gap, without excitons, local fields, phonons or spin–orbit coupling", "program": "dft", "known_error": "In our tests on three crystals of molecules or rare-gas atoms the refractive index was 6 to 9% too high, partly because their relaxed cells are denser than the measured ones."}, "notes": ["Local fields, which are strong in a molecule or a molecular ion, would lower the index most along its bonds, and can halve the birefringence, though they hardly changed a carbonate's.", "The onsets rest on HSE06's gap, which is too narrow in such crystals, and leave out excitons, which lower a real edge and so take back much of that error, or reverse it. In our two tests, that gap lay 0.3 and 0.4 eV above the measured edge of absorption.", "Coordinates of k are in the reciprocal axes of the conventional cell.", "The remaining notes are on the crystal's structure and ground state.", "In a crystal of molecules, the gap in r²SCAN+rVV10 was typically 35 to 45% narrower than by G₀W₀ in our tests."], "structure": {"cell": {"a": 5.646, "b": 9.454, "c": 10.994, "alpha": 107.21, "beta": 99.81, "gamma": 105.31}, "sites": [["C", "2i", 0.0328, 0.3681, 0.4124], ["C", "2i", 0.0647, 0.9839, 0.8533], ["C", "2i", 0.0664, 0.2307, 0.3236], ["C", "2i", 0.1037, 0.5465, 0.638], ["C", "2i", 0.1363, 0.4159, 0.5496], ["C", "2i", 0.1516, 0.6583, 0.9824], ["C", "2i", 0.1794, 0.178, 0.6129], ["C", "2i", 0.1873, 0.0443, 0.1975], ["C", "2i", 0.1942, 0.5858, 0.7803], ["C", "2i", 0.2652, 0.3196, 0.5992], ["C", "2i", 0.2719, 0.1823, 0.3128], ["C", "2i", 0.3916, 0.6516, 0.9938], ["C", "2i", 0.3992, 0.1381, 0.6526], ["C", "2i", 0.3964, 0.7413, 0.3384], ["C", "2i", 0.4192, 0.604, 0.8628], ["H", "2i", -0.017, 0.1076, 0.5932], ["H", "2i", 0.0418, 0.6836, 0.0522], ["H", "2i", 0.2094, 0.0733, 0.938], ["H", "2i", 0.1932, 0.7156, 0.3095], ["H", "2i", 0.3, 0.9767, 0.156], ["H", "2i", 0.4029, 0.0332, 0.6718], ["H", "2i", 0.4625, 0.2413, 0.3776], ["H", "2i", 0.4136, 0.4105, 0.1666], ["H", "2i", 0.4703, 0.3241, 0.9154], ["O", "2i", 0.0281, 0.6181, 0.8536], ["O", "2i", 0.142, 0.8721, 0.7778], ["O", "2i", 0.4744, 0.6293, 0.3707]], "relaxed_in": "r²SCAN+rVV10", "starting_structure": "a measured one from the Crystallography Open Database"}, "values": {"refractive_index_at_long_wavelengths": 1.88, "electronic_permittivity": 3.55, "refractive_index_at_589_nm": 1.99, "refractive_index_at_589_nm_by_polarisation": {"at 52° from b": 1.73, "at 39° from a": 2.06, "at 41° from c": 2.18}, "birefringence_at_long_wavelengths": 0.321, "birefringence_at_589_nm": 0.45, "abbe_number": 7.9, "onset_of_direct_absorption_at_1_per_μm_eV": 2.97, "onset_above_band_gap_eV": 0.02, "onset_of_direct_absorption_at_10_per_μm_eV": 3.1, "direct_absorption_at_589_nm_per_μm": 0, "efficiency_of_an_ideal_solar_cell_0.5_μm_thick_by_direct_absorption_percent": 4.9}, "ground_state": {"method": "r²SCAN+rVV10", "program": "dft", "energy_above_hull_meV_per_atom": 328, "magnetic_order": "none"}, "notes_on_the_results": {"notes": ["Every transition is moved up by 0.65 eV, which makes the least direct gap 2.97 eV, as in HSE06. That is also its band gap, to within 0.02 eV.", "The transition across r²SCAN+rVV10's least direct gap, at the zone-boundary point k = (0.5, 0, −0.5), is weak: its Kane energy 2|p|²/m is 0.60 eV, as a mean over polarisations. The first transition at that point whose mean Kane energy is 1 eV or more lies 0.37 eV higher.", "Some polarisation reaches 1 per μm at 2.97 eV, and at 4.03 eV all of them do, a spread of 1.07 eV. The first polarisation lies at 29° from b and the last at 52° from a, 73° apart.", "Up to 10 eV, the mean ε₂, smoothed by 0.1 eV, has peaks of 2.9 at 3.4 eV, 3.0 at 3.8 eV, 2.8 at 5.8 eV and 3.2 at 7.2 eV.", "Sunlight (AM1.5G) offers 2.1 mA/cm² above the band gap of 2.95 eV, of which a film 500 nm thick on a mirror, with no reflection at its front, absorbs 2.0. With only the radiative loss of a perfect absorber with that gap, a film's efficiency would be 4.9%.", "The remaining notes are on the crystal's structure and ground state.", "Its volume ends 6% smaller than in the measured structure from which it began. The calculation leaves out thermal and zero-point expansion."]}, "run_times": {"this_property": ["HSE06 single point with band energies (54 atoms, 24 k-points, bands at 5 k-points): 31 s on 32 vCPUs (AMD EPYC).", "r²SCAN+rVV10 single point with independent-particle optics (54 atoms, 45 k-points, 215 bands, k·p interpolation between the k-points): 40 s on 16 vCPUs (AMD EPYC).", "r²SCAN+rVV10 single point with independent-particle optics (54 atoms, 45 k-points, 1 k-point for the optics, 70 empty bands): 32 s on 16 vCPUs (AMD EPYC).", "Together these used 36 vCPU-minutes."]}}